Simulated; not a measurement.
{"property": "binding of a point defect to a dislocation", "host": "BP", "host_structure": "zinc-blende", "dislocation": "30° Shockley partial", "burgers_vector": "1/6⟨112⟩, 1.85 Å long", "line": "⟨110⟩", "glide_plane": "{111}", "core": "B core", "form": "glide set, with its core atoms paired along the line", "defect": "P in place of B", "series": ["Substitutes for B, and its vacancy, at the 30° Shockley partial (B core) in BP, by defect", "P in place of B at the dislocations of BP, by dislocation"], "definition": "The defect's energy in the perfect crystal less that at its best place found at the core, each over the same cell without it, so that a positive value means attraction. The defect is defined by the atoms added and removed, and may take any shape. The main value has the Fermi level at the middle of each method's own gap, and on each side the charge that HSE06 makes stable there, among those found. The cores' own bands keep their filling.", "cell": "A periodic cell of 576 atoms, 12.8 Å long along the line, has two straight dislocations of opposite sign, joined by a ribbon of intrinsic stacking fault. Each lies 15 Å from the nearest other, and the cell was strained to cancel its mean stress, except along the line. The two cores are chemically unlike, and can carry opposite charges, which shifts each one's electrostatic potential. One dislocation takes the defect.", "method": "Plane-wave PAW DFT in our DFT code, at 0 K, with no vibrations or spin–orbit coupling. Every run has a cutoff of 330 eV (the middle of its fade, and below the program's default for many elements) and Gaussian smearing of 0.01 eV. r²SCAN relaxed the structures, at its own lattice. The values in HSE06 and a dielectric-dependent r²SCAN hybrid (11.4% exact exchange, which is 1/ε∞ in r²SCAN) are single points on those. Each supercell's energy follows our DFT code's search for lower electronic states, magnetic ones included. The reference is a perfect supercell of 576 atoms with the same length along the line. Forces are under 0.02 eV/Å, at the k-point (¼, ¼, ¼). Charged cells have Kumagai and Oba's correction, with r²SCAN's static permittivity (a mean of 8.8), and the two cells are aligned by the potential at the atoms farthest from the cores. A charge counts only where our own test finds its carriers bound to the defect, and not spread through the cell or along a core. A carrier that only a hybrid's own relaxation would trap is missed.", "search": "At the core the learned potential PET-MAD made 62 relaxations, from unlike sites and from random leaps. At each charge of the main search another learned potential relaxed 39 starts. DFT relaxed 24 structures: the lowest of those and some sites picked for their strain or bonding, and at other charges its own lowest and some with a bond opened. The perfect crystal was searched likewise, with 9 in DFT.", "known_errors": "This kind of calculation missed its small check against measurements. In Si, r²SCAN binds neutral O 44% and neutral B 90% more strongly than measured, and neutral Au 53% more weakly, though measurements average over sites. A weaker check of sites, mostly against images of nitride alloys, passed with 9 of 10: in eight cases in GaN, AlN and diamond (four from one experiment) r²SCAN puts the solute on the observed side of the core, as its size alone would, and in GaN it picks the dislocation that gathers more Al, but not the one that gathers more Mg. Binding energies in other hosts, and the charge levels, are unchecked. In 15 repeats, a cell with 1.8 times the atoms changed r²SCAN's binding by 0.025 eV (3%) on average, and by up to 0.08 eV (20%) for a charged dopant in GaAs. In 5, a longer line changed it by 0.016 eV (1%) on average. In 29 random cases, two searches from different seeds, one twice as wide and neither with exchanges of atoms, gave main values within 0.05 eV in 25. For a vacancy and an interstitial in SiC they differed by 0.6 and 0.7 eV (19 and 66%). In 6 cases the energy at some charge differed by over 0.1 eV, so the other charges and the levels are less sure. On 67 bindings in 14 semiconductors, r²SCAN in VASP differed by 0.024 eV (2%) on average, and at most by 0.18 eV (43%), for Cu in InP. That leaves out five in which VASP ended in another spin state, and those in which it gave no value. In 58 tests of r²SCAN, PBEsol and RPBE on small cells, these settings gave forces within 0.5% of those at 600 eV with the default cores.", "doubts": ["A charged defect's binding here includes the electrostatic potential of a charged line, which depends on the distance to the other core, and in a real crystal on its screening."], "charge": {"at_the_core": 2, "in_the_perfect_crystal": 2}, "binding_energy_eV": {"r²SCAN": 1.8, "HSE06": 1.85, "dielectric-dependent r²SCAN hybrid": 1.85}, "agreement": "All find attraction. They span 0.05 eV, or 3% of their mean size.", "by_charge": {"+2": {"r²SCAN at the core": "1 B + 3 P at 2.04–2.20 Å, 0.0 μB", "r²SCAN in the perfect crystal": "4 P at 2.16 Å, 0.0 μB", "binding_eV": {"r²SCAN": 1.8, "HSE06": 1.85}}, "+1": {"r²SCAN at the core": "1 B + 3 P at 2.01–2.27 Å, 1.0 μB", "r²SCAN in the perfect crystal": "4 P at 2.19 Å, 1.0 μB", "binding_eV": {"r²SCAN": 1.74, "HSE06": 1.82}}, "0": {"r²SCAN at the core": "4 P at 2.17–2.29 Å, 0.0 μB", "r²SCAN in the perfect crystal": "4 P at 2.21 Å, 0.0 μB", "binding_eV": {"r²SCAN": 1.49, "HSE06": 1.69}}, "−2": {"r²SCAN at the core": "changes the other dislocation's bonds, probably by passing carriers to it", "r²SCAN in the perfect crystal": "leaves electrons in a band"}}, "charge_levels": {"about": "Transitions between the charges that count, in eV above the perfect crystal's valence edge, so with no shallow, hydrogen-like ones. HSE06 has only the charges that r²SCAN makes stable in or near its gap, at the core or in the crystal. The core's are given only within the window in which the clean core stays neutral, as judged by the clean array's bands and by opening a bond to trap two carriers.", "r²SCAN": {"crystal's_gap": 1.42, "in_the_perfect_crystal": {"+2/+1": 0.8, "+1/0": 1.17}, "window": [0.15, 1.15], "at_the_core": {"+2/+1": 0.86}, "binding_eV_with_the_Fermi_level_at_the_window's_ends": [1.8, 1.74]}, "HSE06": {"crystal's_gap": 1.96, "in_the_perfect_crystal": {"+2/+1": 1.25, "+1/0": 1.65}, "window": [0.16, 1.69], "at_the_core": {"+2/+1": 1.28}, "binding_eV_with_the_Fermi_level_at_the_window's_ends": [1.85, 1.78]}}, "by_place": {"about": "r²SCAN's binding at each unlike place that it relaxed, with the charge 0 there and in the perfect crystal. It leaves out 4 where the defect didn't hold that charge or the other dislocation changed, which may be lower.", "columns": ["x from the core's middle (Å)", "y", "the clean site's volume (% over the crystal's)", "nearest atoms", "binding (eV)"], "rows": [[1.4, -2.3, 6.6, "4 P at 2.17–2.29 Å", 1.49], [-0.8, 3.2, -6.2, "4 P at 2.11–2.18 Å", 0.35], [-8.2, 8.2, 0.0, "4 P at 2.19–2.21 Å", 0.06, "between the dislocations"]]}, "structures_in_r²SCAN": {"about": "Of the main states. Atoms are given in Å from the guest, with z along the line, and at the core y normal to {111}. The crystal's nearest neighbours are 1.96 Å apart. A Löwdin charge depends on its basis, and suits only a comparison of the two places.", "clean_core": {"period_ang": 6.42, "in_6.42_ang_of_line": {"rings_of_3_4_5_or_7_atoms": {"5": 3}, "atoms_without_their_four_usual_neighbours": {"B bonded to 1 B and 3 P": 2}}, "shortest_and_longest_bonds_ang": {"B–P": [1.9, 2.07], "B–B": [1.89, 1.89]}, "least_and_greatest_bond_angle_deg": [88, 128]}, "at_the_core": {"ang_from_the_core's_middle": 0.6, "side": "the extra half-plane's (compressed)", "clean_site's_Voronoi_volume_percent_over_the_crystal's": -3.9, "clean_site's_neighbours": {"B": 1, "P": 3}, "electron's_potential_energy_at_the_clean_site_over_the_far_atoms'_eV": 0.74, "nearest_atoms": "1 B + 3 P at 2.04–2.20 Å", "ang_off_its_site": 0.03, "host_atoms_that_moved_over_0.3_bonds": 0, "Lowdin_charge_e": 0.43, "moment_added_to_the_cell_muB": 0.0, "charge_correction_eV": 0.4, "atoms": ["P 0.00 0.00 0.00", "B -0.04 0.03 -2.04", "P 1.87 -0.89 0.36", "P -0.01 2.05 0.67", "P -1.78 -0.86 0.97", "B -2.73 -0.15 -0.65", "B -0.97 2.62 -0.89", "P -1.76 -0.80 -2.22", "B 2.69 -0.16 -1.24", "P -0.02 1.92 -2.47", "B 1.45 -2.82 0.07", "B 1.85 2.54 0.56", "B 2.55 -0.13 2.06", "P 1.59 -0.81 -2.79", "P -2.75 1.84 -0.73", "B -1.50 -2.78 1.28", "P -0.50 -3.39 -0.24", "P 2.73 1.84 -1.08"]}, "in_the_perfect_crystal": {"nearest_atoms": "4 P at 2.16 Å", "ang_off_its_site": 0.0, "host_atoms_that_moved_over_0.3_bonds": 0, "Lowdin_charge_e": 0.34, "moment_added_to_the_cell_muB": 0.0, "charge_correction_eV": 0.41, "atoms": ["P 0.00 0.00 0.00", "P 1.02 -0.72 1.76", "P 1.02 -0.72 -1.76", "P 0.00 2.16 0.00", "P -2.04 -0.72 0.00", "B -0.01 0.01 3.25", "B -0.01 0.01 -3.25", "B -0.94 2.64 -1.64", "B -0.94 2.64 1.64", "B -2.81 0.01 -1.64", "B -2.81 0.01 1.64", "B 1.89 2.64 0.00", "B -1.86 -2.67 0.00", "B 2.82 0.01 -1.61", "B 0.93 -2.67 -1.61", "B 2.82 0.01 1.61", "B 0.93 -2.67 1.61"]}}, "run_times": ["r²SCAN relaxation of the host alone in the dipole's cell, with a search for lower electronic states, in our DFT code (576 atoms): 23 s on one H100.", "a search of a defect's sites and shapes, with the learned potential PET-MAD, 2 runs (576 atoms): 262 to 400 s each on 16 vCPUs (AMD EPYC).", "r²SCAN relaxation of the defect in the dipole's cell, with a search for lower electronic states, in our DFT code, 24 runs (576 atoms): 19 to 91 s each on one H100.", "relaxations with a learned potential, and not DFT, 8 runs (576 atoms): 4 to 11 s each on one shared H100.", "HSE06 single point of the defect in the dipole's cell, with a search for lower electronic states, in our DFT code, 3 runs (576 atoms): 34 to 46 s each on one H100.", "HSE06 single point of the host alone in the dipole's cell, with a search for lower electronic states, in our DFT code (576 atoms): 33 s on one H100.", "r²SCAN relaxation of carriers that the clean core traps, in the dipole's cell, with a search for lower electronic states, in our DFT code, 2 runs (576 atoms): 23 to 29 s each on one H100.", "dielectric-dependent r²SCAN hybrid single point of the defect in the dipole's cell, with a search for lower electronic states, in our DFT code (576 atoms): 39 s on one H100.", "dielectric-dependent r²SCAN hybrid single point of the host alone in the dipole's cell, with a search for lower electronic states, in our DFT code (576 atoms): 44 s on one H100.", "r²SCAN relaxation of the host alone in the perfect supercell, with a search for lower electronic states, in our DFT code (576 atoms): 20 s on one H100.", "r²SCAN relaxation of the defect in the perfect supercell, with a search for lower electronic states, in our DFT code, 9 runs (576 atoms): 18 to 41 s each on one H100.", "HSE06 single point of the defect in the perfect supercell, with a search for lower electronic states, in our DFT code, 3 runs (576 atoms): 34 to 46 s each on one H100.", "HSE06 single point of the host alone in the perfect supercell, with a search for lower electronic states, in our DFT code (576 atoms): 32 s on one H100.", "dielectric-dependent r²SCAN hybrid single point of the defect in the perfect supercell, with a search for lower electronic states, in our DFT code (576 atoms): 39 s on one H100.", "dielectric-dependent r²SCAN hybrid single point of the host alone in the perfect supercell, with a search for lower electronic states, in our DFT code (576 atoms): 41 s on one H100."]}